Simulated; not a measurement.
{"formula": "Ca4Bi2O", "space_group": "I4/mmm", "property": "point defect", "of": {"defect": "Li on Ca's site", "site": ["Ca", "4c", 0, 0.5, 0]}, "method": {"name": "HSE06 supercell at one k-point, with the atoms held where r²SCAN+rVV10 left them after a search in PBEsol, and corrected for its size", "program": "VASP 6.6.1, with our DFT code for the band gap and the permittivities, and pydefect 0.10.1 for the correction", "known_error": "Only two deep acceptors' levels were checked, which were 0.06 and 0.13 eV deeper than measured."}, "notes": ["Only the nearest neighbours are listed, so longer bonds may be left out.", "A shallow level's depth isn't the hybrid's own, since the model takes its mass and permittivity from the study in r²SCAN.", "The remaining notes are on the crystal's structure and ground state.", "Without spin–orbit coupling, the gap in r²SCAN+rVV10 of a compound of Pb, Bi or Po can be far wider than the real one, as it is in PbTe and Bi₂Te₃.", "With spin–orbit coupling a gap in r²SCAN+rVV10 is usually too narrow, so it needn't be nearer the real one than the gap without."], "caution": "Some of these results are doubtful; see the notes after them.", "structure": {"cell": {"a": 4.715, "c": 16.432}, "sites": [["Ca", "4c", 0, 0.5, 0], ["Ca", "4e", 0, 0, 0.1632], ["Bi", "4e", 0, 0, 0.3594], ["O", "2a", 0, 0, 0]], "relaxed_in": "r²SCAN+rVV10", "starting_structure": "a calculated one from the Materials Project"}, "values": {"host_band_gap_eV": 1.43, "stable_charges": [0, -1], "transition_levels": [{"charges": "0/-1", "above_valence_band_eV": 0.0, "below_conduction_band_eV": 1.43, "kind": "shallow acceptor"}]}, "ground_state": {"method": "r²SCAN+rVV10", "program": "our DFT code", "energy_above_hull_meV_per_atom": 0, "magnetic_order": "none"}, "notes_on_the_results": {"notes": ["Charges from +1 to −1 were calculated, in a supercell of 49 atoms whose images lie 10.5 Å apart. There, at one mean-value k-point, away from Γ, VASP relaxed nine defect structures with PBEsol, and then, with r²SCAN+rVV10, the best at each charge that the defect held. A relaxation stops, often at its first step in the second functional, once it is predicted to gain under 4 meV more in the first or 8 meV in the second, and that gain is counted. One that runs out of steps may have up to 50 meV left. The size correction (after Kumagai and Oba) uses a static permittivity of 18 to 44 by axis. Of two sites it is on the one that is lowest at a charge of −1, by 0.19 eV in PBEsol. Its other charges were started only there, and on another site its levels may differ.", "VASP then ran HSE06 on two of the defect's structures and on the perfect cell, with the atoms held. Those are the states that were stable in r²SCAN or might become so, and the hybrid hasn't tested any other charge. The valence-band top is the perfect cell's highest level, moved by r²SCAN's step from its k-point to the true top, and the gap of 1.4 eV is HSE06's by our DFT code. These values leave out spin–orbit coupling, which narrows the ground state's gap by 0.52 eV.", "As the Fermi level rises through the gap, the defect's charge goes from 0 to −1. (0/−1) is shallow: no deeper state of its hole was found, and a hydrogen-like model with a calculated band mass of 0.34 free-electron masses binds it by under 0.01 eV. No positive state was found to be stable in the gap.", "Counting from the valence-band top, the study from r²SCAN+rVV10's energies, in the same gap, has (0/−1) shallow, under 0.01 eV from the valence-band top by a hydrogen-like model.", "At a charge of −1, it has 2 O at 2.36 to 2.39 Å and 4 Bi at 3.32 Å, where Ca had 2 O at 2.36 Å and 4 Bi at 3.30 Å.", "In HSE06 some of the charge is in a band at a charge of 0, so that state is left out.", "These further numbers aren't settled. A state at a charge of 0 isn't counted, since some of the charge is in a band. If it is counted, then by HSE06's own states, at 0 and −1, (0/−1) lies 0.07 eV inside the valence band. The energy of so spread a hole depends on the cell. At its one k-point, the perfect crystal's highest filled level lies 0.27 eV below the valence-band top, and the hole gains up to 0.10 eV by exchange with itself."]}, "run_times": {"this_property": ["Our DFT code, r²SCAN single point, 2 runs (7 atoms): 5 s (75 k-points) and 6 s (243 k-points) on 4 vCPUs (AMD EPYC).", "Our DFT code, r²SCAN single point with band energies, 4 runs (7 atoms): from 5 s (75 k-points, bands at 12 k-points) to 8 s (75 k-points, bands at 39 k-points) on 4 vCPUs (AMD EPYC), summing to 25 s.", "Our DFT code, HSE06 single point with band energies (7 atoms, 147 k-points, bands at 3 k-points): 61 s on 16 vCPUs (AMD EPYC).", "Our DFT code, r²SCAN DFPT Γ-point phonons, permittivity and Born charges with their ground state (7 atoms, 147 k-points, 1,176-point k-mesh for the density and further k-points of its own for the field's response): 82 s on 16 vCPUs (AMD EPYC).", "Our DFT code, r²SCAN DFPT Γ-point phonons with their ground state (7 atoms, 512 k-points): 41 s on 16 vCPUs (AMD EPYC).", "pydefect, finite-size charge corrections, 9 runs: 2 to 3 s each on 4 vCPUs (AMD EPYC), summing to 21 s.", "Its runs, timed or not, include those on the perfect crystal, and the semilocal search for the defect's structures."]}}